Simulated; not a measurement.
{"formula": "Ag2SnTe2", "space_group": "C2/c", "property": "electric field gradients and quadrupole couplings", "method": {"name": "r²SCAN+rVV10", "program": "dft", "known_error": "In our tests on 74 crystals, 83 quadrupole couplings of various elements lay typically 10% from the measured ones, and within 25% four times in five, though small ones can be far off."}, "notes": ["The gradients are for atoms at rest. Vzz is the tensor's principal value of largest size. A site's number counts its element's sites in the structure's order.", "Spin–orbit coupling is left out, which can move the gradients at and beside Sn and Te. In our tests it moved some heavy elements' by next to nothing, and Bi's in Bi₂Se₃ by over half.", "The remaining notes are on the crystal's structure and ground state.", "r²SCAN+rVV10 puts Cu's and Ag's filled d levels too high, so such a compound's gap is typically 0.6 to 1.1 eV too narrow, and can close."], "structure": {"cell": {"a": 8.998, "b": 13.296, "c": 6.329, "beta": 131.1}, "sites": [["Ag", "8f", 0.1679, 0.037, 0.0572], ["Sn", "4e", 0, 0.3907, 0.25], ["Te", "4e", 0, 0.1448, 0.25], ["Te", "4e", 0, 0.6374, 0.25]], "relaxed_in": "r²SCAN+rVV10", "starting_structure": "a calculated one from the Alexandria database"}, "values": {"sites": {"Ag": {"Vzz_1e21_V_per_m2": 11.8, "asymmetry": 0.51, "Vzz_axis": "at 90° to its shortest bond (to Te)"}, "Sn": {"Vzz_1e21_V_per_m2": -6.9, "asymmetry": 0.7}, "Te1": {"Vzz_1e21_V_per_m2": 18.7, "asymmetry": 0.58}, "Te2": {"Vzz_1e21_V_per_m2": -13.2, "asymmetry": 0.51}}}, "ground_state": {"method": "r²SCAN+rVV10", "program": "dft", "energy_above_hull_meV_per_atom": 102, "magnetic_order": "none"}, "notes_on_the_results": {"notes": ["By Löwdin's projections, Ag's d orbitals hold 9.86 electrons, and dxy + dx²−y² − (dxz + dyz)/2 − dz² is −0.03, with z along the axis of Vzz. These counts move charge from anions to cations, so they compare only between sites with like neighbours, and to about 0.03 electron. A positive imbalance makes Vzz more positive, but uneven p orbitals, which aren't counted, often outweigh it."]}, "run_times": {"this_property": ["r²SCAN+rVV10 single point with electric field gradients (10 atoms, 144 k-points): 10 s on 16 vCPUs (AMD EPYC).", "r²SCAN+rVV10 single point (10 atoms, 144 k-points): 16 s on 16 vCPUs (AMD EPYC).", "Together these used 6.9 vCPU-minutes."]}}